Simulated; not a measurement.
{"formula": "C", "space_group": "P6_3/mmc", "property": "the elastic constants, and the bulk, shear and Young's moduli", "method": {"name": "small strains, starting from the crystal as relaxed in PBE", "program": "our DFT code", "run_in": "PBE", "as_run": ["Our DFT code strained the relaxed crystal, in PBE."], "by_quantity": ["elastic constant C₁₁, elastic constant C₁₂, elastic constant C₁₃, elastic constant C₃₃, elastic constant C₄₄, elastic constant C₆₆: PBE; from a calculation that gave no moduli"], "in_general": "The cell is strained slightly along each independent direction, its atoms are relaxed, and the elastic constants are read from the stresses, in the ground state's own method and magnetic order. The moduli are Hill's means for a dense polycrystal at 0 K. They say how a perfect crystal gives at first, and nothing of when it yields or breaks. Our DFT code, VASP or ABINIT gives the forces and stresses, and our own scripts fit the constants to them. Outside our DFT code they also relax the atoms, and they correct VASP's stress for its cutoff."}, "notes": ["Our DFT code strained the relaxed crystal, in PBE."], "caution": "Some of these results are doubtful; see the notes after them.", "structure": {"cell": {"a": 2.467, "c": 8.751}, "sites": [["C", "2b", 0, 0, 0.25], ["C", "2c", "1/3", "2/3", 0.25]], "relaxed_in": "PBE", "starting_structure": "a measured one from the Crystallography Open Database"}, "values": {"bulk_modulus_in_GPa": null, "shear_modulus_in_GPa": null, "Young's_modulus_in_GPa": null}, "notes_on_the_results": {"notes": ["Elastic constants in GPa (atoms relaxed under strains of about 2%, x along a and y in the plane of a and b): C₁₁ = 801, C₁₂ = 149, C₁₃ = −0.2, C₃₃ = 1.6, C₄₄ = 0.1.", "Hill's mean would give a bulk modulus of 106 GPa and a shear modulus of 81.2 GPa. Those may be far off, and don't count as results, since the strain ε₄ costs too little to tell whether the crystal is mechanically stable."], "on_the_method": {"caveats": ["Its layers, chains or molecules are all but unbound in this functional, so its volume probably depends on where the relaxation stopped."]}}, "run_times": {"this_calculation": ["Our DFT code, PBE relaxation in a fixed cell for the elastic constants, 4 runs (4 atoms, 8,100 k-points): from 1 s (1 step) to 10 s (3 steps) on 16 vCPUs (AMD EPYC), summing to 20 s."]}}